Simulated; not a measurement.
{"formula": "AgAlSe2", "space_group": "I-42d", "property": "point defect", "of": {"defect": "Al on Se's site"}, "method": {"name": "r²SCAN supercell at one k-point, searched from several starting structures in PBEsol, corrected for its size, and set against HSE06's band edges", "program": "VASP 6.6.1, with our DFT code for the band edges and the permittivity, and pydefect 0.10.1 for the correction", "known_error": "This sort of defect wasn't checked systematically, but donors' levels deeper than 0.1 eV were 0.4 eV from measured ones on average, and anion vacancies' 0.6 eV; formation energies were 0.5 eV off for Schottky and Frenkel pairs, nearly all in halides, and a like calculation of neutral oxygen vacancies was 0.8 eV off."}, "notes": ["Charges from +3 to −3 were calculated, in a supercell of 48 atoms whose images lie 11.0 Å apart. There, at one k-point, VASP relaxed 20 defect structures with PBEsol, and then, with r²SCAN, the best at each charge that the defect held. A relaxation stops, often at its first step in the second functional, once it is predicted to gain under 4 meV more in the first or 8 meV in the second, and that gain is counted. One that runs out of steps may have up to 50 meV left. The size correction (after Kumagai and Oba) uses a static permittivity of 8.2 to 8.6 by axis.", "The remaining notes are on the crystal's structure and ground state.", "r²SCAN puts Cu's and Ag's filled d levels too high, so such a compound's gap is typically 0.6 to 1.1 eV too narrow, and can close."], "caution": "Some of these results are doubtful; see the notes after them.", "values": {"host_band_gap_eV": 2.31, "stable_charges": null, "transition_levels": [{"charges": "+3/+1", "above_valence_band_eV": null, "below_conduction_band_eV": null}, {"charges": "+1/0", "above_valence_band_eV": 1.24, "below_conduction_band_eV": 1.06}, {"charges": "0/-1", "above_valence_band_eV": 1.67, "below_conduction_band_eV": 0.64}], "formation_energy_with_fermi_level_at_valence_band_top_eV": {"+3": null, "+2": 3.02, "+1": 3.15, "0": 4.39, "-1": 6.06, "-2": 8.98}, "formation_energy_with_fermi_level_in_mid_gap_eV": 4.3, "growth_for_these_energies": {"favours_the_defect": "most", "chemical_potentials_from_elements_at_0_K_eV": {"Al": -1.17, "Se": -0.9}, "in_equilibrium_with": ["elemental Ag", "solid Al₂Se₃ from the Materials Project"]}, "opposite_growth": {"chemical_potentials_from_elements_at_0_K_eV": {"Al": -2.7, "Se": 0.0}, "in_equilibrium_with": ["elemental Se", "solid AgSe₂ (structure by analogy)"], "adds_to_formation_energy_eV": 2.42}, "unpaired_electrons": {"+3": 0, "+1": 0, "0": 1, "-1": 0}, "capture_of_a_carrier": {"charge_before": 0, "captures": "hole", "zero_phonon_line_eV": 1.24, "relaxation_energy_eV": 0.48, "mean_phonon_energy_meV": 15, "huang_rhys_factor": null, "classical_barrier_to_nonradiative_capture_eV": 0.3, "emission_peak_if_radiative_eV": 0.76, "emission_width_at_300_K_eV": 0.38}}, "structure": {"cell": {"a": 6.001, "c": 10.935}, "sites": [["Ag", "4a", 0, 0, 0], ["Al", "4b", 0, 0, 0.5], ["Se", "8d", 0.2875, 0.25, 0.125]], "relaxed_in": "r²SCAN", "starting_structure": "a measured one from the Crystallography Open Database"}, "ground_state": {"method": "r²SCAN", "program": "our DFT code", "energy_above_hull_meV_per_atom": 0, "magnetic_order": "none"}, "notes_on_the_results": {"notes": ["Aligned by the mean electrostatic potential, HSE06's valence-band top lies 0.42 eV below r²SCAN's, and its conduction-band bottom 0.12 eV above r²SCAN's, whose gap is 1.76 eV with the supercell's settings. Unless it is said below, a deep level stays put while those edges move, so its depth changes by that edge's shift.", "At a charge of −1, it has 2 Al at 2.48 Å and 2 Ag at 2.50 to 2.53 Å, where Se had 2 Al at 2.40 Å and 2 Ag at 2.66 Å, and 2 Ag atoms have moved 0.7 to 0.8 Å off their sites. At a charge of 0, with one unpaired electron and 64% of the atoms' spin on two Ag, one Al and two Se, it has 2 Al at 2.50 to 2.54 Å and 2 Ag at 2.54 to 2.61 Å, where Se had 2 Al at 2.40 Å and 2 Ag at 2.66 Å, and one Ag atom has moved 1.0 Å off its site. At a charge of +1, it has 2 Al at 2.60 Å and 2 Ag at 2.74 to 2.83 Å, where Se had 2 Al at 2.40 Å and 2 Ag at 2.66 Å. At a charge of +3, it has 2 Ag at 2.60 to 2.90 Å and 3 Se at 2.78 to 3.12 Å, where Se had 2 Al at 2.40 Å and 2 Ag at 2.66 Å, and lies 1.6 Å off the site, and one Al atom has moved 1.2 Å away from the defect's site.", "At a charge of 0 the defect can capture a hole from the valence-band top, which frees 1.24 eV. The atoms then move, by 14.4 amu^½ Å in mass-weighted distance, and give 0.48 eV to phonons, so the emission peaks at 0.76 eV. Of that relaxation, 0.07 eV is the correction for the cell's size, mostly for the ions' polarisation beyond it. The motion and its forces are only those within the cell. By the forces that set off that motion, the phonons' mean energy is 15 meV, and so the Huang–Rhys factor is 31. That makes the band 0.20 eV wide at half its height in the cold, and 0.38 eV at 300 K. The two states' parabolas cross 0.30 eV up, which is the classical barrier to capture without light. Any error in HSE06's gap passes into these energies. Stiff modes rule the phonons' mean energy, and far softer ones the atoms' motion, so that Huang–Rhys factor can't be trusted. In our tests in GaN, this method's emission peaks were 0.15 to 0.9 eV too low.", "A separate search, for the crystal's doping limits, found this defect lower, with a formation energy at the valence-band top of 2.20 eV at a charge of +3. So which charges are stable isn't settled, nor is any level or energy that this undercuts.", "These numbers aren't settled, and are only for information. The charges that came out stable are +3, +1, 0 and −1. With the Fermi level at the valence-band top, the formation energy came out at 2.39 eV at a charge of +3. Counted from the valence-band top, the runs put the level (+3/+1) at 0.38 eV.", "With the Fermi level at the valence-band top, the formation energy is 12.62 eV at a charge of −3. By these runs that charge is never stable, and in a larger cell the defect may not keep it.", "No charge more positive than +3 was calculated, though it may reach one, so a level may be missing, and the formation energy too high. Only the nearest neighbours are listed, so longer bonds may be left out."]}, "run_times": {"this_property": ["Our DFT code, r²SCAN single point (8 atoms, 75 k-points): 19 s on 4 vCPUs (Intel Xeon).", "Our DFT code, HSE06 single point with band energies (8 atoms, 75 k-points, bands at 2 k-points): 33 s on 16 vCPUs (Intel Xeon).", "Our DFT code, r²SCAN single point with band energies (8 atoms, 5×5×5 k-mesh, bands at 4 k-points): 10 s on 4 vCPUs (Intel Xeon).", "Our DFT code, r²SCAN DFPT Γ-point phonons, permittivity and Born charges with their ground state (8 atoms, 75 k-points, 672-point k-mesh for the field's response in a reduced basis): 12 min on 16 vCPUs (Intel Xeon).", "pydefect, finite-size charge corrections, 25 runs: 2 to 3 s each on 4 vCPUs (AMD EPYC), summing to 58 s.", "Its runs, timed or not, include those on the perfect crystal, and any on an element, but not those behind its hull of competing phases."]}}